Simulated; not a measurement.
{"formula": "VRh2Pt", "space_group": "Amm2", "property": "electric field gradients and quadrupole couplings", "method": {"name": "r²SCAN", "program": "dft", "known_error": "These runs use's own PAW data, which differ from the ground state's."}, "notes": ["The gradients are for atoms at rest. Vzz is the tensor's principal value of largest size. A coupling is the size of eQVzz/h, for the isotope's tabulated quadrupole moment Q (Stone, IAEA, INDC(NDS)-0833, 2021). A site's number counts its element's sites in the structure's order.", "Spin–orbit coupling is left out, which can move the gradients at and beside Pt. In our tests it moved some heavy elements' by next to nothing, and Bi's in Bi₂Se₃ by over half.", "We haven't compared a gradient at Pt with measurement, so the known error doesn't cover it."], "values": {"sites": {"V1": {"Vzz_1e21_V_per_m2": -1.27, "asymmetry": 0.01, "isotope": "51V", "quadrupole_coupling_size_MHz": 1.6, "highest_NQR_line_MHz": 0.342}, "V2": {"Vzz_1e21_V_per_m2": -1.89, "asymmetry": 0.09, "isotope": "51V", "quadrupole_coupling_size_MHz": 2.38, "highest_NQR_line_MHz": 0.51}, "Rh1": {"Vzz_1e21_V_per_m2": 2.94, "asymmetry": 0.32}, "Rh2": {"Vzz_1e21_V_per_m2": 1.36, "asymmetry": 0.44}, "Rh3": {"Vzz_1e21_V_per_m2": 3.01, "asymmetry": 0.37}, "Pt": {"Vzz_1e21_V_per_m2": 3.98, "asymmetry": 0.59, "Vzz_axis": "towards a neighbouring V"}}}, "structure": {"cell": {"a": 4.309, "b": 5.424, "c": 9.446}, "sites": [["V", "2a", 0, 0, 0], ["V", "2b", 0.5, 0, 0.3408], ["Rh", "2a", 0, 0, 0.5033], ["Rh", "2b", 0.5, 0, 0.8397], ["Rh", "4d", 0, 0.2493, 0.2585], ["Pt", "4e", 0.5, 0.2475, 0.0895]], "relaxed_in": "r²SCAN", "starting_structure": "a calculated one from the Open Quantum Materials Database"}, "ground_state": {"method": "r²SCAN", "program": "dft", "energy_above_hull_meV_per_atom": 3, "magnetic_order": "none"}, "notes_on_the_results": {"notes": ["By Löwdin's projections in the DFT code, Pt's d orbitals hold 8.85 electrons, and dxy + dx²−y² − (dxz + dyz)/2 − dz² is −0.02, with z along the axis of Vzz. These counts move charge from anions to cations, so they compare only between sites with like neighbours, and to about 0.03 electron. A positive imbalance makes Vzz more positive, but uneven p orbitals, which aren't counted, often outweigh it.", "The gradient at Pt is what is left of large parts that cancel.", "At V1, V2, Rh1, Rh2 and Rh3, a coarser mesh of k-points may change the gradient by up to a quarter, or by 0.04 × 10²¹ V/m² where it is small."]}, "run_times": {"this_property": ["r²SCAN single point with electric field gradients (8 atoms, 3,510 k-points): 2.5 min on 4 vCPUs (Intel Xeon).", "r²SCAN single point with electric field gradients on a coarser k-mesh as a check (8 atoms, 1,728 k-points): 1.8 min on 4 vCPUs (Intel Xeon).", "r²SCAN single point (8 atoms, 864 k-points): 1.7 min on 4 vCPUs (Intel Xeon).", "Together these used 24 vCPU-minutes."]}}